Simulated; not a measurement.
{"formula": "MoGe2", "space_group": "Pnma", "property": "dilute substitutional solute", "of": {"solute": "Ru"}, "method": {"name": "r²SCAN supercell, relaxed in a fixed cell and corrected for its strain", "program": "dft", "known_error": "In pure non-magnetic metals, plain r²SCAN missed 22 measured heats of solution by 0.13 eV on average and up to 0.5, 32 changes of volume by 0.6 Å³ and up to 3.8, with transition metals' the worst, and 18 bindings with a vacancy by 0.07 eV and up to 0.2, and all three heats at saturation were 0.3 to 0.7 eV too high; no compound was checked."}, "notes": ["One atom of Ru took the place of one of Mo or Ge in a supercell of 48 atoms that repeats every 9.4 Å, and the atoms were relaxed in the fixed cell. Each of three unlike sites was calculated.", "An element's sites are numbered in the order in which the structure lists them."], "structure": {"cell": {"a": 6.349, "b": 3.462, "c": 8.575}, "sites": [["Mo", "4c", 0.2498, 0.25, 0.1711], ["Ge", "4c", 0.0632, 0.25, 0.8685], ["Ge", "4c", 0.1352, 0.25, 0.4597]], "relaxed_in": "r²SCAN", "starting_structure": "a measured one from the Crystallography Open Database"}, "values": {"replaces": "Mo", "heat_of_solution_from_its_element_eV": -0.01, "chemical_potential_of_the_replaced_atom_for_that_heat_from_its_element_eV": -0.43, "heat_of_solution_at_saturation_eV": 0.8, "change_of_volume_Å3_per_solute_atom": -1.6}, "ground_state": {"method": "r²SCAN", "program": "dft", "energy_above_hull_meV_per_atom": 0, "magnetic_order": "none"}, "notes_on_the_results": {"notes": ["Its heat of solution on Mo is −0.01 eV, counted from hcp Ru (space group P6_3/mmc). That is for the growth of the host that favours the solute most, with a chemical potential, counted from the element at 0 K, of −0.43 eV for Mo, in equilibrium with elemental Ge. The heat would be 2.06 eV on Ge2 and 2.54 eV on Ge1, in the growth that favours each. So those differences needn't be site preferences. The Ru prefers the site of Mo to that of Ge2 by 2.21 eV where the host is grown poorest in Mo, and the site of Mo to that of Ge2 by 1.80 eV where it is poorest in Ge. At saturation the heat on Mo is 0.80 eV, with chemical potentials, counted from the elements at 0 K, of −0.82 eV for Ru and −0.43 eV for Mo, in equilibrium with elemental Ge and solid Ru₂Ge₃ from the Materials Project. The higher the heat at saturation, the less dissolves.", "With the Ru on Mo, relaxing moves the nearest atoms: 9 Ge by between 0.03 Å inwards and 0.07 Å outwards. The Ru ends 0.03 Å off the site, and as nearest neighbours has 9 Ge at 2.57 to 2.92 Å. By the cell's stress and the host's bulk modulus, each atom of Ru would shrink the crystal by 1.6 Å³, or 10% of a mean atom's volume. The Ru has next to no moment.", "On Ge2 the Ru would change the volume by +3.0 Å³, ends 0.54 Å off the site, and has 3 Mo at 2.43 to 2.86 Å and 5 Ge at 2.58 to 2.65 Å. On Ge1 it would change the volume by +1.1 Å³, and has 5 Ge at 2.62 to 2.93 Å and 5 Mo at 2.64 to 2.83 Å.", "No site between the atoms was calculated. Each cell was relaxed again after the Ru had been pushed 0.3 Å off its place, so that no symmetry could hold it. That gained no more than 0.02 eV. A lower form may still have been missed. Zero-point motion and the entropy of vibrations are left out."]}, "run_times": {"this_property": ["Choice of a supercell: 4 s on 16 vCPUs (Intel Xeon).", "r²SCAN single point (12 atoms, 864 k-points): 14 s on 16 vCPUs (AMD EPYC).", "r²SCAN single point, 8 runs: from 12 s (12 atoms, 864 k-points) to 2.4 min (48 atoms, 6×6×6 k-mesh) on 16 vCPUs (AMD EPYC), summing to 11 min.", "r²SCAN relaxation in a fixed cell, 9 runs (48 atoms, 3×3×3 k-mesh): from 34 s (4 steps) to 86 s (8 steps) on 16 vCPUs (AMD EPYC), summing to 8.4 min.", "Together these used 5.2 vCPU-hours.", "Its runs, timed or not, include those on the perfect crystal, but not any shared ones behind its elements' energies and its competing phases."]}}